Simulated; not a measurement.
{"formula": "BaBiO3", "space_group": "Fm-3m", "property": "phonon-limited electrical resistivity", "method": {"name": "An attempt at harmonic phonons and their coupling to the electrons by linear response in r²SCAN, without spin–orbit coupling", "program": "dft", "known_error": "In our tests, several metals that have been made had an imaginary phonon in PBEsol, and of the 48 that didn't, three had one in r²SCAN."}, "caution": "The crystal's structure or ground state is in some doubt; see the notes after the results.", "structure": {"cell": {"a": 8.742}, "sites": [["Ba", "8c", 0.25, 0.25, 0.25], ["Bi", "4a", 0, 0, 0], ["Bi", "4b", 0.5, 0.5, 0.5], ["O", "24e", 0.2418, 0, 0]], "relaxed_in": "r²SCAN", "starting_structure": "a calculated one from the Materials Project"}, "values": {"resistivity_300K_microohm_cm": null}, "ground_state": {"method": "r²SCAN", "program": "dft", "energy_above_hull_meV_per_atom": 21, "magnetic_order": "none"}, "notes_on_the_results": {"notes": ["No value is given. In r²SCAN it has an imaginary harmonic phonon, of 16.1i meV at Γ. The crystal may distort, or be held by its atoms' own motion, or the functional may be wrong. Over the three modes of that frequency, O has 100% of the atoms' mean square displacement. Of the mean square motion between O and its nearest neighbours (Bi), nearly all is across the bonds. The run stops at the first phonon past about 2.5i meV, so any that it hadn't reached may be more strongly imaginary. Spin–orbit coupling is left out, which may matter with Bi.", "The remaining notes are on the crystal's structure and ground state.", "The crystal lies 21 meV per atom above another structure of this formula, a measured one (COD 2100570) in space group C2/m.", "The ground state's bands, in r²SCAN, touch or overlap only slightly, and that functional can close a real gap."]}, "run_times": {"this_property": ["r²SCAN single point (10 atoms, 4×4×4 k-mesh): 6 s on 4 vCPUs (AMD EPYC).", "r²SCAN relaxation (10 atoms, 6×6×6 k-mesh, 4 steps): 12 s on 4 vCPUs (AMD EPYC).", "r²SCAN relaxation (10 atoms, 8×8×8 k-mesh, 4 steps): 8 s on 16 vCPUs (AMD EPYC).", "r²SCAN DFPT electron–phonon coupling with its ground state, Boltzmann resistivity and Eliashberg equations, stopped early after an imaginary phonon (10 atoms, 6×6×6 k-mesh, 2×2×2 q-mesh): 5.6 min on 16 vCPUs (AMD EPYC).", "Together these used 93 vCPU-minutes."]}}